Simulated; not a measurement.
{"formula": "Y6Cu2In", "space_group": "Immm", "property": "relaxed structure and formation energy", "method": {"name": "r²SCAN", "program": "dft", "known_error": "On alloys and other crystals with few anions or none in our tests, it missed measured formation enthalpies by 0.05 eV per atom and volumes by 1.5% on average. Its competing phases and elements may have used any of our builds. Put on one zero, their energies agreed within 0.13 meV per atom in nine of ten, but about one magnetic run in fifty ended in another state."}, "notes": ["A learned potential took the relaxation's first steps, and DFT finished it. No distortion of lower symmetry was looked for, except any that an order of spins or orbitals brings, so the crystal may be unstable against one.", "The hull is built from a list of measured and predicted phases of these elements, in the same method. Most of those were relaxed by a learned potential and then loosely by DFT, which in a few left the potential's cell as it was.", "In our tests the cohesive energies of 22 transition metals missed by 0.4 eV per atom on average, and a compound carries its elements' errors in proportion.", "The states at the Fermi level are averaged over about 0.1 eV.", "A label such as Y1 counts that element's sites, in the structure's order.", "The formation energy is relative to hcp Y (ferromagnetic in r²SCAN, unlike the real metal; the moments lower that metal by about 40 meV per Y atom), fcc Cu and tetragonal In.", "Our list of phases has no other structure of this formula, so none was compared."], "caution": "Some of these results are doubtful; see the notes after them.", "values": {"formation_energy_eV_per_atom": -0.27, "energy_above_hull_meV_per_atom": 11, "cohesive_energy_eV_per_atom": 4.15, "band_gap_eV": 0.0, "states_at_fermi_level_per_eV_per_atom": 0.75, "unenhanced_sommerfeld_coefficient_mJ_per_K2_per_mol_of_atoms": 1.78, "density_g_per_cm3": 5.35, "volume_Å3_per_atom": 26.72, "magnetic_order": "ferromagnetic", "kind_of_order_is_decided_in_this_method": false, "net_moment_μB_per_formula_unit": 0.47, "dimensions_of_bonding": 3, "is_polar": false, "nearest_neighbours_Å": {"Cu–Cu": 2.43, "Y–Cu": 2.78, "Y–In": 3.11}, "neighbours": {"Y1": "2 Cu at 2.83 and 3.35 Å, 2 In at 3.11 and 3.35 Å and 8 Y at 3.56 to 3.63 Å", "Y2": "3 Cu (1 at 2.78 and 2 at 2.99 Å), 1 In at 3.42 Å and 10 Y at 3.56 to 3.79 Å", "Y3": "3 Cu (2 at 2.98 and 1 at 3.15 Å), 2 In at 3.26 and 3.74 Å and 9 Y at 3.58 to 3.79 Å", "Cu1": "8 Y (2 at 2.83, 4 at 2.99 and 2 at 3.15 Å), 1 Cu at 3.04 Å and 1 In at 3.44 Å", "Cu2": "1 Cu at 2.43 Å and 8 Y (2 at 2.78, 4 at 2.98 and 2 at 3.35 Å)", "In1": "12 Y (4 at 3.35, 4 at 3.42 and 4 at 3.74 Å) [icosahedron]", "In2": "8 Y (4 at 3.11 and 4 at 3.26 Å) and 2 Cu at 3.44 Å"}, "lowest_mixture_of_other_formulas": [{"formula": "Y14Cu3In3", "space_group": "P4_2/nmc", "share_of_atoms": 0.483, "formation_energy_eV_per_atom": -0.303, "structure_is_by_analogy": true}, {"formula": "Y12Cu6In", "space_group": "Im-3", "share_of_atoms": 0.459, "formation_energy_eV_per_atom": -0.24, "structure_is_from": "Alexandria"}, {"formula": "Y8CuIn3", "space_group": "P6_3mc", "share_of_atoms": 0.058, "formation_energy_eV_per_atom": -0.415, "structure_is_by_analogy": true}], "energy_above_that_mixture_meV_per_atom": 11}, "structure": {"cell": {"a": 9.462, "b": 9.921, "c": 10.245}, "sites": [["Y", "8l", 0, 0.302, 0.2357], ["Y", "8m", 0.1931, 0, 0.1765], ["Y", "8n", 0.2856, 0.3165, 0], ["Cu", "4g", 0, 0.1534, 0], ["Cu", "4i", 0, 0, 0.3814], ["In", "2b", 0, 0.5, 0.5], ["In", "2d", 0.5, 0, 0.5]], "relaxed_in": "r²SCAN", "before_relaxation": {"source": "a calculated one from the Alexandria database", "space_group": "Immm", "cell": {"a": 9.443, "b": 9.901, "c": 10.313}, "sites": [["Y", "8l", 0, 0.3029, 0.2382], ["Y", "8m", 0.1939, 0, 0.1772], ["Y", "8n", 0.2836, 0.3154, 0], ["Cu", "4g", 0, 0.1559, 0], ["Cu", "4i", 0, 0, 0.3814], ["In", "2b", 0, 0.5, 0.5], ["In", "2d", 0.5, 0, 0.5]]}}, "notes_on_the_results": {"notes": ["Its moments are too faint for the states to be ranked, so the kind of order isn't decided.", "The relaxed crystal is itself among the listed phases, one from Alexandria.", "DFT often gives a metal weak moments that the real one lacks, so this one's may not be real."]}, "run_times": {"relaxation_and_ground_state": ["The learned potential PET-MAD, first guess at the structure, which DFT may not use (18 atoms): 12 s on 4 vCPUs (AMD EPYC).", "r²SCAN single point, 2 runs (18 atoms): 16 s (4×4×4 k-mesh, light settings) and 52 s (3×3×3 k-mesh, spin-polarised) on 4 vCPUs (AMD EPYC).", "r²SCAN single point, 10 runs (spin-polarised): from 16 s (18 atoms, 4×4×4 k-mesh, light settings) to 1.7 min (36 atoms, 36 k-points, light settings) on 16 vCPUs, summing to 6.6 min.", "r²SCAN relaxation (18 atoms, 96 k-points, spin-polarised, 6 steps): 58 s on 16 vCPUs (AMD EPYC).", "r²SCAN single point with band energies (18 atoms, 192 k-points, bands at 107 k-points, spin-polarised): 2.9 min on 16 vCPUs (AMD EPYC).", "Together these used 2.9 vCPU-hours."]}}